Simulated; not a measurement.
{"formula": "BaTi2As2O", "space_group": "P4/mmm", "property": "electron–phonon coupling and superconductivity", "method": {"name": "An attempt at harmonic phonons and their coupling to the electrons by linear response in r²SCAN, without spin–orbit coupling", "program": "dft", "known_error": "In our tests, several metals that have been made had an imaginary phonon in PBEsol, and of the 48 that didn't, three had one in r²SCAN."}, "notes": ["The run wasn't on the structure given, but on the one to which it relaxes again in r²SCAN without moments.", "The remaining notes are on the crystal's structure and ground state.", "r²SCAN can give a metal moments that are too large, or that the real one lacks, and can choose the wrong order."], "caution": "The crystal's structure or ground state is in some doubt; see the notes after the results.", "structure": {"cell": {"a": 4.043, "c": 7.396}, "sites": [["Ba", "1a", 0, 0, 0], ["Ti", "2e", 0, 0.5, 0.5], ["As", "2h", 0.5, 0.5, 0.2591], ["O", "1b", 0, 0, 0.5]], "relaxed_in": "r²SCAN", "starting_structure": "a calculated one from the Materials Project"}, "values": {"electron_phonon_coupling_lambda": null, "superconducting_temperature_K": null}, "ground_state": {"method": "r²SCAN", "program": "dft", "energy_above_hull_meV_per_atom": 0, "magnetic_order": "antiferromagnetic"}, "notes_on_the_results": {"notes": ["No value is given. The ground state has moments, which a run in PBEsol didn't keep, and this calculation is of the crystal without them.", "In r²SCAN it has an imaginary harmonic phonon, of 9.5i meV at q = (0.5, 0, 0.5) in the reciprocal axes of the cell that is given. The crystal may distort, or be held by its atoms' own motion, or the functional may be wrong. In that phonon, Ti has 93% of the atoms' mean square displacement. That displacement is 100% in the plane of a and b. Of the mean square motion between Ti and its nearest neighbours (O), nearly all is across the bonds. The run stops at the first phonon past about 2.5i meV, so any that it hadn't reached may be more strongly imaginary. There were 3 runs, in which the phonons' mesh, the k-points and the Fermi surface's mesh stood for supercells of the following widths. At 12, 36 and 97 Å, some phonons came out imaginary between the calculated wavevectors. At 14, 28 and 113 Å, the same happened. At 16, 32 and 97 Å, a calculated phonon was imaginary, at 9.5i meV.", "The remaining notes are on the crystal's structure and ground state.", "In its magnetic order, a distortion shifts atoms by up to 0.03 Å, which is averaged out in the structure that is given.", "The ground state's bands, in r²SCAN, touch or overlap only slightly, and that functional can close a real gap."]}, "run_times": {"this_property": ["r²SCAN single point, 2 runs (6 atoms): 6 s (72 k-points) and 12 s (720 k-points) on 4 vCPUs (AMD EPYC).", "r²SCAN relaxation (6 atoms, 300 k-points, 5 steps): 14 s on 4 vCPUs (AMD EPYC).", "r²SCAN DFPT electron–phonon coupling with its ground state, Boltzmann resistivity and Eliashberg equations, stopped early after an imaginary phonon, 2 runs (6 atoms): 12 min (256 k-points, 32-point q-mesh) and 42 min (486 k-points, 18-point q-mesh) on 60 vCPUs (Intel Xeon).", "r²SCAN DFPT electron–phonon coupling with its ground state, Boltzmann resistivity and Eliashberg equations, stopped early after an imaginary phonon (6 atoms, 144 k-points, 18-point q-mesh): 55 min on 16 vCPUs (AMD EPYC).", "Together these used 68 vCPU-hours."]}}